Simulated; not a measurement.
{"formula": "Au2Zn2Sn", "space_group": "I4/mmm", "property": "plasma frequency and Fermi velocity", "method": {"name": "r²SCAN", "program": "The DFT code and BoltzTraP2 26.3.1", "known_error": "In our tests on 28 metals, its plasma frequencies missed the measured ones by 13% in the median and were mostly too high, most of all in the magnets Fe and FeSn, at 1.7 and 2.6 times the measured."}, "notes": ["BoltzTraP2 interpolated the bands from 1368 irreducible k-points. The sums over the Fermi surface are at 300 K, without spin–orbit coupling. The plasma frequency is Drude's, unscreened. All electrons are taken to have one mean free path λ, which isn't calculated. Correlations that make electrons heavier are left out."], "values": {"plasma_frequency_eV": 6.91, "rms_fermi_velocity_1e5_m_per_s": 11.3, "resistivity_times_mean_free_path_1e-16_ohm_m2": 12.0, "lowest_plasma_frequency_eV": 5.09, "highest_plasma_frequency_eV": 7.66, "resistivity_times_mean_free_path_along_best_axis_1e-16_ohm_m2": 10.1, "resistivity_times_mean_free_path_along_worst_axis_1e-16_ohm_m2": 19.4}, "structure": {"cell": {"a": 3.795, "c": 13.003}, "sites": [["Au", "4e", 0, 0, 0.3906], ["Zn", "4d", 0, 0.5, 0.25], ["Sn", "2a", 0, 0, 0]], "relaxed_in": "r²SCAN", "starting_structure": "a calculated one from the Alexandria database"}, "ground_state": {"method": "r²SCAN", "program": "dft", "energy_above_hull_meV_per_atom": 59, "magnetic_order": "none"}, "notes_on_the_results": {"notes": ["The plasma frequency is 7.66 eV in the ab plane and 5.09 along c, with a root mean square of 6.91. On their own k-mesh, these sums have 0.27 states per eV and atom at the Fermi level.", "The resistivity times λ is 10.1 × 10⁻¹⁶ Ω m² in the ab plane and 19.4 along c, with a harmonic mean of 12.0."]}, "run_times": {"this_property": ["r²SCAN single point with band energies, 5 runs (5 atoms, 512 k-points): from 9 s (bands at 87 k-points) to 18 s (bands at 320 k-points) on 4 vCPUs (AMD EPYC), summing to 76 s.", "r²SCAN single point with band energies, 2 runs (5 atoms, 512 k-points): 13 s (bands at 525 k-points) and 13 s (bands at 1,368 k-points) on 16 vCPUs (AMD EPYC).", "BoltzTraP2, band interpolation and Boltzmann transport, 4 runs (5 atoms, 5 bands): from 16 s (87 irreducible k-points) to 28 s (1,368 irreducible k-points) on 4 vCPUs (AMD EPYC), summing to 77 s.", "Together these used 17 vCPU-minutes."]}}